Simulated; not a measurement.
{"formula": "CdCr2O4", "space_group": "Fd-3m", "property": "the optical frequencies, with the atoms that move in each", "method": {"name": "lattice dynamics at Γ, starting from the crystal as relaxed in vdW-DF-cx", "program": "VASP 6.6.1", "run_in": "vdW-DF-cx", "as_run": ["VASP calculated the vibrations at Γ from displacements in vdW-DF-cx, for the relaxed crystal, in its magnetic order and averaged over that order's domains."], "in_general": "The harmonic frequencies at the zone centre of the primitive cell are calculated in the ground state's own method and magnetic order, for a metal or an insulator. They leave out the longitudinal shift, anharmonicity and the rest of the zone, so they can't show that a crystal is stable. Against 15 or more crystals' measurements, r²SCAN's and HSE06's highest frequency was typically 2 or 3% off, more if soft. Our DFT code gives the force constants, or VASP the forces on displaced atoms, from which our own scripts take them. The scripts impose the crystal's symmetry and the acoustic sum rule, and find the modes."}, "values": {"lowest_optical_vibration_at_Γ_in_cm⁻¹": 127, "highest_vibration_at_Γ_without_the_longitudinal_shift_in_cm⁻¹": 658}, "structure": {"origin_choice": 2, "cell": {"a": 8.582}, "sites": [["Cd", "8a", 0.125, 0.125, 0.125], ["Cr", "16d", 0.5, 0.5, 0.5], ["O", "32e", 0.2686, 0.2686, 0.2686]], "relaxed_in": "vdW-DF-cx", "starting_structure": "a measured one from the Crystallography Open Database"}, "notes_on_the_results": {"notes": ["VASP calculated the vibrations at Γ from displacements in vdW-DF-cx, for the relaxed crystal, in its magnetic order and averaged over that order's domains.", "Optical vibrations at Γ in cm⁻¹, each with the element that has the largest share of its kinetic energy: 127 (×3, 96% Cd), 135 (×3, 49% Cd), 186 (×3, 73% Cr), 275 (×2, 96% Cr), 334 (×3, 80% Cr), 396 (×3, 100% O), 411 (×3, 73% O), 418 (95% Cr), 430 (×2, 100% O), 435 (×2, 96% O), 453 (×3, 65% O), 474 (×3, 98% O), 571 (×3, 98% O), 583 (×3, 84% O), 638 (95% O), 658 (100% O). In a polar crystal these are the transverse frequencies.", "Each element's frequency in cm⁻¹, if one of its atoms moved in every primitive cell, all in step, with the other atoms held, as a root mean square over sites and directions: Cd 158, Cr 317 and O 473. The root mean square of all the frequencies at Γ, with the three acoustic ones as zero, is 400 cm⁻¹."]}, "run_times": {"this_calculation": ["VASP, vdW-DF-cx forces in one displaced cell for Γ phonons, 14 runs (28 atoms, 72 k-points, spin-polarised): 18 to 34 min each on 16 vCPUs, summing to 5.3 h."]}}